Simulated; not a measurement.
{"formula": "NaVO3", "space_group": "C2/c", "property": "band gap", "method": {"name": "HSE06, without phonons or spin–orbit coupling, but for the values that name the coupling", "program": "dft"}, "notes": ["HSE06's band edges were sought on its k-mesh, at points where the ground state's bands lie at or near their edges, and where its own levels pointed to a narrower gap. So a place that symmetry doesn't fix is usually taken from those bands, and is only rough.", "Coordinates of k are in the reciprocal axes of the conventional cell.", "The remaining notes are on the crystal's structure and ground state.", "A measured crystal that otherwise matches it is reported with a distortion to a lower symmetry, which the calculated one lacks."], "structure": {"cell": {"a": 10.615, "b": 9.424, "c": 5.877, "beta": 109.62}, "sites": [["Na", "4e", 0, 0.088, 0.25], ["Na", "4e", 0, 0.7159, 0.25], ["V", "8f", 0.2078, 0.4102, 0.2327], ["O", "8f", 0.1276, 0.1001, 0.6662], ["O", "8f", 0.1434, 0.2513, 0.1738], ["O", "8f", 0.1476, 0.4967, 0.4498]], "relaxed_in": "r²SCAN", "starting_structure": "a measured one from the Crystallography Open Database"}, "values": {"band_gap_eV": 4.87, "gap_type": "indirect", "valence_top_at": "Γ", "conduction_bottom_at": "near k = (0.67, 0, −0.17)", "least_direct_gap_eV": 4.9, "least_direct_gap_at": "near k = (0.17, 0, −0.22)", "band_gap_with_spin_orbit_eV": 4.87}, "measured": ["Measured: band gap 3.1 eV (powder, 295 K, diffuse reflectance)."], "ground_state": {"method": "r²SCAN", "program": "dft", "energy_above_hull_meV_per_atom": 0, "band_gap_eV": 3.62, "magnetic_order": "none"}, "notes_on_the_results": {"notes": ["Spin–orbit coupling doesn't change the gap in r²SCAN on this structure, and so is taken not to change HSE06's.", "The remaining notes are on the crystal's structure and ground state.", "The crystal's relaxation began in space group Cc with 20 atoms in the primitive cell, and ended within 0.03 Å of the higher symmetry of space group C2/c."], "on_the_method": {"known_error": "In our tests on 35 oxides of early transition metals to which it gave over 4 eV, HSE06's gap was always wider than the measured one, mostly an edge of absorption, by 1.0 eV on average."}}, "run_times": {"this_property": ["HSE06 single point with band energies (20 atoms, 18 k-points, bands at 8 k-points): 17 s on 16 vCPUs (AMD EPYC).", "r²SCAN+SOC single point with band energies (20 atoms, 36 k-points, with a search for the band edges over many further k-points): 26 s on 16 vCPUs (AMD EPYC).", "Together these used 11 vCPU-minutes.", "Of these, the runs added for a study of the band edges with spin–orbit coupling (methods run: r²SCAN+SOC) used 6.9 vCPU-minutes.", "A calculation may also rest on runs that weren't added for it."]}}